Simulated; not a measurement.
{"reaction": "[VF₅(H₂O)] + F⁻ ⇌ [VF₆]⁻ + H₂O", "what": "Binding of F⁻, to give V(V) with 6 × fluoride, at a net charge of −1", "ligand": {"name": "fluoride", "as_a_neutral_molecule": "HF", "SMILES_without_its_movable_protons,_and_with_its_donors_numbered": "[F-:1]"}, "about": "An equilibrium in water at 25 °C and infinite dilution, of the sort that decides what wet etches, cleans and polishes dissolve and keep in solution. A complex here has one central atom, and is given in its lowest form found, with whatever number of bound waters that has. Ions and ligands are crossed to fill series, so many of these species would really precipitate, polymerise or react further, or form too slowly to be seen, and none of that is considered.", "series": ["Binding of F⁻, to give M(V) with 6 × fluoride, at a net charge of −1", "Binding of L, with a charge of −1, to give V(V) with 6 × L, at a net charge of −1", "Binding of F⁻, to give V(V) with n × fluoride, at a net charge of +5 − n"], "method": {"solvent": "There are two models of the water, both inside a continuum. The fuller one gives each solute 12 explicit outer waters, beyond any that are bound to its centre. The other has no outer waters. The continuum has no hydrogen bonds, and hydrates small or highly charged ions too weakly, so without outer waters a reaction that neutralises charge is often too favourable by many powers of ten.", "structures": "The learned potential OrbMol-v2, with a cheap continuum and corrections from DFT, searched the number of bound waters, the donors, the protons' places, the shape and the conformation. The lowest forms were then relaxed in B3LYP-D4 by PySCF, in C-PCM water with SMD's radii, with def2-SVP on H to F, def2-TZVP on heavier atoms (less the main groups' f functions), and diffuse functions on N, chalcogens and halogens. They were ranked by their free energy in ωB97M-V, the main method, less 8 kJ/mol for each bound water, which is our estimate of its gain from outer waters. The lowest was given outer waters, as were any close second and any likely form with one or two more bound waters, which may last only among outer ones. The lowest of those was then taken, by that method and the potential's vibrations, or by DFT's own where those were in doubt. It's used in every method. The model with no outer waters uses the form from which that cluster was begun, which needn't be its own lowest. Except under its clusters, a species is described below as it is with no outer waters.", "outer_waters": "The learned potential searched about 250 arrangements of the outer waters on that form, and B3LYP-D4 relaxed the whole of the likeliest cluster in which the solute keeps its protons and ligands. Its vibrations are from one-sided differences of DFT's forces, less the potential's estimate of their anharmonic error. A solute X has the chemical potential of X(H₂O)₁₂, less that of (H₂O)₁₂ at a twelfth of the liquid's concentration. One minimum so stands for the liquid's many arrangements. Bound waters may come off as it relaxes, which leaves more than 12 outer ones, and those further ones are subtracted at water's own chemical potential. The solute's conformation isn't searched again among the waters, so it may keep an inner hydrogen bond that they would really open. A free ligand, or an ion with only water's ligands, usually has the mean of two or three independent searches. Any CCSD(T) value with outer waters is ωB97M-V's, plus what CCSD(T) changes in the reaction without them, in which each proton is for this counted as H₃O⁺ less H₂O. There is none if a species has another form among the waters.", "free_energies": "All methods share the terms for nuclear motion: a rigid rotor with B3LYP-D4's unscaled harmonic vibrations, from differences of its forces, with Grimme's free-rotor entropy for modes under about 100 cm⁻¹. Small imaginary wavenumbers, which waters' nearly free turns often give, count as real. The terms include the spin's multiplicity and the symmetry number, which for a complex and its clusters is that of its donors on the nearest ideal polyhedron, halved if it's chiral and its ligand isn't. A linear complex has the whole molecule's, if that is larger. Other forms, conformers and orbital degeneracy aren't counted. Solutes are at 1 mol/L, and water is the pure liquid.", "stand_ins": "So it searched again, with a closed-shell element standing in for the centre, for the outer waters of [VF₅(H₂O)], and for the forms and outer waters of [VF₆]⁻. DFT relaxed both results with the real element, and the second was taken if it was clearly lower or a new form.", "energies": "Final energies are single points by PySCF, in the def2-TZVPD basis with density fitting, in SMD's continuum of water at 25 °C, with SMD18's radii for Br and I and at least 2 Å for each metal. Elements past Kr have def2's scalar-relativistic core potentials, and there is no other relativity, no spin–orbit coupling and no counterpoise correction. The second continuum is C-PCM, with 1.2 times the van der Waals radii (1.32 Å for H, and at least 2.4 Å for metals) and no surface tensions. The values in a vacuum are on the same structures. There most ions with two or more negative charges don't bind their last electrons, which only the basis holds in. CCSD(T) is a composite estimate of its basis limit in a vacuum, with ωB97M-V's solvation energy added: Hartree–Fock in quadruple zeta, MP2's correlation extrapolated from triple and quadruple zeta (both by PySCF), and Psi4's DLPNO-CCSD(T) less its local MP2 in triple zeta, with its normal cut-offs, but for a tight one on pairs and looser ones on triples. The bases are jun-cc-pV(n+d)Z for H, B to F and Al to Cl, cc-pwCVnZ for the d block, and aug-cc-pwCVnZ less its highest diffuse shell for the heavier p block, with core potentials from Cu on. The d block's outer cores and the heavier p block's d shells are correlated, and other cores are frozen. On 14 small reactions of ours, the local approximation was 0.014 eV (0.6% of their mean size) from canonical CCSD(T) on average, and at most 0.04 eV (3%), and bound every complex a little too weakly. The local approximation can err more for a metal's oxo ions than for other species. On seven such reactions it was within 0.04 eV of canonical CCSD(T) for four, and off by 1.0, 2.2 and 2.3 powers of ten for the rest, the last being for HMnO₄'s pKa with no outer waters, which it puts at −2.0 against the canonical −4.3 (about 50% off).", "water": "With outer waters, a water molecule's chemical potential is the step from (H₂O)₁₂ to (H₂O)₁₃, by the means of about 16 searches of each. Without them, it's that of one molecule in the continuum, at 55.34 mol/L.", "properties": "Charges, spins and Wiberg's bond orders are of ωB97M-V's orbitals in SMD, in intrinsic atomic orbitals that are built on the free atoms' Hartree–Fock orbitals. The frontier levels are that calculation's too, where the lowest empty one is often a diffuse state, and the dipole is about the centre of mass.", "tests": "Of 464 species that were searched again with twice the starts, 13 came out over 14 kJ/mol lower with outer waters, which is 2.5 powers of ten in a constant, and 13 as much higher. The largest fall was 25 kJ/mol. Of 925 searches of outer waters on ions that had several, 1 ended over 25 kJ/mol above their middle one, or the lower of two. Such a stray is left out, but wouldn't be noticed in a complex with a ligand, which nearly always has only one. In 189 reactions with no outer waters, ωB97M-V/def2-QZVPPD was 2.9 kJ/mol from the main method on average (4.2% of their free energies' mean size). In 189 reactions with no outer waters, ωB97M-V by Psi4 was 0.9 kJ/mol from the main method on average (1.3% of their free energies' mean size).", "runs": "The runs below include those on rival forms, whose warnings needn't apply to the forms that are used."}, "doubts": ["Some of these results are doubtful; see the notes after them."], "no_value_with_outer_waters": "No cluster of [VF₅(H₂O)] lasted in DFT: in 5 attempts, a hydroxide or hydronium ion split off.", "results": [{"model": "with no outer waters", "equation": "[VF₅(H₂O)] + F⁻ ⇌ [VF₆]⁻ + H₂O", "known_error": "Against 553 binding constants that were measured, or follow from measured constants, ωB97M-V's values with no outer waters were 9.3 powers of ten off on average (185% of their mean size), with a mean error of +9.3. The other methods' average misses were: PBE0-D3(BJ) 10.0, r²SCAN-D4 10.1, LC-ωPBE-D3(BJ) 10.4, CCSD(T) 9.1 (on 188). Between like-charged cases that differ only in the ion or the ligand, the 2741 changes were off by 121% of their measured mean size, and 93% of the 1754 of a power of ten or more had the right sign. Within one oxidation state, the 2708 changes were off by 120% of their measured mean size, and 93% of the 1736 of a power of ten or more had the right sign. The check of ωB97M-V, whose marks were 2 powers of ten, 50% and 85%, was missed. For the 270 with a ligand that we class, like this one, as binding by one donor, the mean error was +6.9, with a standard deviation of 5.1. For the 16 with this case's charges, the mean error was +8.7, with a standard deviation of 4.2. For the 44 with this ligand, the mean error was +14.4, with a standard deviation of 3.7. Too few have this ion to give an error for those.", "log₁₀ K of binding": {"ωB97M-V": 23.6, "PBE0-D3(BJ)": 24.2, "r²SCAN-D4": 25.4, "LC-ωPBE-D3(BJ)": 22.8, "CCSD(T)": 23.9}, "agreement": "The 5 methods agree in sign, and span 2.6, or 11% of ωB97M-V's value. They share the structures and the model of the water, whose errors aren't in that spread.", "in_another_continuum": {"ωB97M-V in C-PCM": 24.8}}], "free_energy's_parts_kJ_per_mol": {"ωB97M-V energy in a vacuum": -311.9, "ωB97M-V SMD solvation": 176.1, "B3LYP-D4 nuclear motion, with spin and symmetry": 0.8, "total with no outer waters": -134.9}, "species": [{"species": "[VF₅(H₂O)]", "spin": "singlet", "coordination_number": 6, "shape": "octahedral", "opposite_each_other": ["F and F", "F and F", "F and H₂O"], "bonds_to_the_centre": [{"donor": "F", "B3LYP-D4_lengths_Å": [1.723, 1.755, 1.756, 1.761, 1.763], "ωB97M-V_bond_orders": [0.93, 0.84, 0.84, 0.84, 0.83]}, {"donor": "H₂O", "B3LYP-D4_lengths_Å": [2.111], "ωB97M-V_bond_orders": [0.32]}], "ωB97M-V_charges_e": {"V": 1.79, "F, on average": -0.4, "H₂O": 0.21}, "most_positive_proton": {"on": "O", "ωB97M-V_charge_e": 0.45, "B3LYP-D4_bond_length_Å": 0.974}, "ωB97M-V_levels_eV": {"highest filled": -13.131, "lowest empty": -3.095}, "ωB97M-V_dipole_D": 5.95, "ωB97M-V_SMD_solvation_energy_kJ_per_mol": -44.6, "CCSD_T1_diagnostic": 0.0304, "B3LYP-D4_zero_point_energy_kJ_per_mol": 96.6, "symmetry_number": 4, "searched": {"relaxations by the learned potential": 352, "constitutions ranked by DFT": 12, "forms that DFT began to relax": 12}}, {"species": "F⁻", "spin": "singlet", "ωB97M-V_most_negative_donor's_charge_e": -1.0, "ωB97M-V_levels_eV": {"highest filled": -10.196, "lowest empty": 3.901}, "ωB97M-V_dipole_D": 0.0, "ωB97M-V_SMD_solvation_energy_kJ_per_mol": -358.7, "CCSD_T1_diagnostic": 0.0207, "B3LYP-D4_zero_point_energy_kJ_per_mol": 0.0, "symmetry_number": 1, "its_clusters_with_outer_waters": [{"hydrogen_bonds_given_to_the_outer_waters": 0, "hydrogen_bonds_taken_from_them": 5, "ωB97M-V_charge_on_them_e": -0.36, "ωB97M-V_chemical_potential_less_that_with_no_outer_waters_kJ_per_mol": -73.5}, {"hydrogen_bonds_given_to_the_outer_waters": 0, "hydrogen_bonds_taken_from_them": 4, "ωB97M-V_charge_on_them_e": -0.35, "ωB97M-V_chemical_potential_less_that_with_no_outer_waters_kJ_per_mol": -68.4}, {"hydrogen_bonds_given_to_the_outer_waters": 0, "hydrogen_bonds_taken_from_them": 4, "ωB97M-V_charge_on_them_e": -0.33, "ωB97M-V_chemical_potential_less_that_with_no_outer_waters_kJ_per_mol": -70.5}]}, {"species": "[VF₆]⁻", "spin": "singlet", "coordination_number": 6, "shape": "octahedral", "bonds_to_the_centre": [{"donor": "F", "B3LYP-D4_lengths_Å": [1.785, 1.785, 1.785, 1.785, 1.785, 1.785], "ωB97M-V_bond_orders": [0.77, 0.77, 0.77, 0.77, 0.77, 0.77]}], "ωB97M-V_charges_e": {"V": 1.79, "F, on average": -0.47}, "ωB97M-V_levels_eV": {"highest filled": -13.21, "lowest empty": -2.51}, "ωB97M-V_dipole_D": 0.0, "ωB97M-V_SMD_solvation_energy_kJ_per_mol": -196.4, "CCSD_T1_diagnostic": 0.03, "B3LYP-D4_zero_point_energy_kJ_per_mol": 34.4, "B3LYP-D4_symmetric_stretch_of_the_bonds_to_the_centre_cm⁻¹": 656, "symmetry_number": 24, "searched": {"relaxations by the learned potential": 704, "constitutions ranked by DFT": 10, "forms that DFT began to relax": 3}, "B3LYP-D4_harmonic_wavenumbers_cm⁻¹": "136 141 146 286 290 291 312 315 316 514 515 612 614 614 656", "B3LYP-D4_atoms_Å": "V 0.000 0.000 0.000; F 0.307 -1.754 -0.119; F 0.812 0.251 -1.569; F -0.307 1.754 0.119; F -1.560 -0.217 -0.841; F 1.559 0.217 0.842; F -0.812 -0.251 1.569", "its_clusters_with_outer_waters": [{"hydrogen_bonds_given_to_the_outer_waters": 0, "hydrogen_bonds_taken_from_them": 3, "ωB97M-V_charge_on_them_e": -0.1, "B3LYP-D4_bonds_to_the_centre_Å": {"F": [1.77, 1.771, 1.776, 1.794, 1.795, 1.799]}, "ωB97M-V_chemical_potential_less_that_with_no_outer_waters_kJ_per_mol": 26.8}], "the_first_cluster's_B3LYP-D4_atoms_Å": "V 0.000 0.000 0.000; F -1.210 -1.243 -0.349; F 0.494 0.027 -1.725; F 1.219 1.279 0.342; F -1.206 1.278 -0.361; F 1.218 -1.241 0.333; F -0.480 0.028 1.710; O -1.072 7.383 -0.879; H -1.278 7.229 0.077; H -1.792 7.943 -1.204; O 2.557 3.910 -2.507; H 2.047 4.049 -1.670; H 2.540 4.769 -2.957; O 0.400 4.948 2.343; H -0.003 4.135 2.732; H 0.683 4.668 1.443; O -1.611 6.675 1.717; H -0.873 6.079 2.010; H -1.766 7.315 2.449; O -3.353 4.853 0.568; H -2.762 4.710 -0.207; H -2.858 5.529 1.087; O 1.014 4.037 -0.232; H 1.029 3.084 -0.034; H 0.124 4.206 -0.642; O -0.792 2.656 3.357; H -0.263 1.875 3.132; H -1.597 2.572 2.785; O 0.862 2.098 -3.717; H 0.756 1.389 -3.059; H 1.500 2.734 -3.306; O -2.945 2.405 1.685; H -2.495 1.944 0.957; H -3.130 3.309 1.320; O -1.364 4.678 -1.352; H -1.433 4.337 -2.278; H -1.265 5.657 -1.397; O -1.432 3.572 -3.850; H -2.180 2.964 -3.954; H -0.628 2.990 -3.825; O -2.068 8.479 3.789; H -2.969 8.402 4.139; H -1.998 9.404 3.504"}], "notes_on_the_results": {"doubts": ["[VF₅(H₂O)]: CCSD's T1 diagnostic is large, at 0.030, so CCSD(T) is less sure than usual."]}, "run_times": ["a search by a learned potential (OrbMol-v2, with a cheap continuum), with single points by B3LYP-D4 in C-PCM water in PySCF, 3 runs (3 to 12 atoms): 18 to 97 s each on 8 vCPUs (AMD EPYC, Intel Xeon).", "relaxation of the likeliest forms by B3LYP-D4 in C-PCM water, in PySCF, 4 runs (3 to 9 atoms): 17 to 195 s each on 4 vCPUs (AMD EPYC, Intel Xeon).", "a search by a learned potential (OrbMol-v2, with a cheap continuum), with single points and forces by B3LYP-D4 in C-PCM water in PySCF, 2 runs (10 to 15 atoms): 83 to 139 s each on 8 vCPUs (AMD EPYC).", "relaxation of the likeliest forms by B3LYP-D4 in C-PCM water, in PySCF (12 atoms): 202 s on 8 vCPUs (AMD EPYC).", "vibrations by B3LYP-D4 in C-PCM water, in PySCF, 3 runs (3 to 9 atoms): 5 to 210 s each on 4 vCPUs (AMD EPYC, Intel Xeon).", "def2-TZVPD single points in PySCF, in four functionals in SMD water, and in ωB97M-V also in C-PCM and a vacuum, 4 runs (1 to 9 atoms): 8 to 248 s each on 4 vCPUs (AMD EPYC).", "a search for forms with more bound waters by a learned potential (OrbMol-v2, with a cheap continuum), with single points by B3LYP-D4 in C-PCM water in PySCF, 2 runs (10 to 12 atoms): 26 to 36 s each on 8 vCPUs (AMD EPYC).", "a search of outer waters by a learned potential (OrbMol-v2, with a cheap continuum), 5 runs (37 to 45 atoms): 409 to 1,101 s each on 32 vCPUs (AMD EPYC).", "relaxation with outer waters by B3LYP-D4 in C-PCM water, in PySCF, 7 runs (37 to 45 atoms): 219 to 3,050 s each on 16 vCPUs (AMD EPYC).", "a search of outer waters by a learned potential (OrbMol-v2, with a cheap continuum), with a closed-shell stand-in for the centre, 2 runs (43 to 45 atoms): 508 to 1,192 s each on 32 vCPUs (AMD EPYC, Intel Xeon).", "single point by B3LYP-D4 in C-PCM water, in PySCF (1 atoms): 10 s on 4 vCPUs (AMD EPYC).", "vibrations with outer waters by B3LYP-D4 in C-PCM water, in PySCF, 4 runs (37 to 43 atoms): 590 to 1,918 s each on 32 vCPUs (AMD EPYC, Intel Xeon).", "def2-TZVPD single points in PySCF, in three functionals in SMD water, 3 runs (37 atoms): 510 to 528 s each on 8 vCPUs (AMD EPYC).", "a search by a learned potential (OrbMol-v2, with a cheap continuum and a closed-shell stand-in for the centre), with single points by B3LYP-D4 in C-PCM water in PySCF (10 atoms): 54 s on 8 vCPUs (Intel Xeon).", "a search by a learned potential (OrbMol-v2, with a cheap continuum and a closed-shell stand-in for the centre), with single points and forces by B3LYP-D4 in C-PCM water in PySCF (10 atoms): 75 s on 8 vCPUs (Intel Xeon).", "def2-TZVPD single points in PySCF, in three functionals in SMD water (43 atoms): 1,007 s on 16 vCPUs (AMD EPYC)."]}